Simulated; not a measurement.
{"film": "amorphous InGaZnO₄", "defect": "two H in an oxygen vacancy", "method": "Plane-wave PAW DFT in VASP 6.6.1, with the potentials In_d, Ga_d_GW, Zn, O and H, at 450 eV, in a periodic amorphous cell of about 72 metal atoms, made self-consistent at the one k-point (¼, ¼, ¼). Each run begins with a rough one in PBEsol, which in a charged cell gives a BRMIX warning, as it starts from neutral atoms. Every run is a single point at a structure that r²SCAN relaxed in our DFT code, in a cell that a learned potential had quenched. A defect's structure is a minimum from a search about one site. It needn't be the lowest there, nor its charge the stable one. The cell has one defect for about 100 O, and a uniform background cancels any charge. Its O are matched to the perfect film's by the least movement, which also names any vacant site, and a distance from the defect is from the nearest of that site and its H. r²SCAN and LAK are meta-GGAs, and HSE06 is a screened hybrid. A quadrupole coupling, as NMR sees it, is C_Q = eQV_zz/h, where V_zz is the largest principal value in size of the electric field gradient at the nucleus, with the atoms at rest and no spin. η is that tensor's asymmetry, from 0 to 1, and near 1 the sign of C_Q means little. Q is 2.85783 for ²H, −25.58 for ¹⁷O, 772 for ¹¹⁵In, 107 for ⁷¹Ga and 122 for ⁶⁷Zn, in mb (Pyykkö, Mol. Phys. 116, 1328, 2018), the last good to 8%. The cores are frozen, so their polarisation is left out. The atoms described are any H, any hydroxyl's O, the nearest metal to any H on metal and, where electrons are trapped, the nearby metal or pair of metals whose spheres gain most s electrons in r²SCAN. Beside an H, those must also match the metals that hold the electrons in our DFT code. If that leaves no O or no metal, the most changed one is added, which is that within 4 Å whose 1s level the defect moves most, up or down. In, Ga and Zn count as bonded to O within 2.65, 2.35 and 2.5 Å, and to H within 2.45, 2.2 and 2.25, and H to O within 1.3.", "film's_making": "The film is modelled by 8 cubic, periodic and stoichiometric cells of 168 atoms, with no surface and no hydrogen of their own. A learned potential cooled each from a melt, at 10 K/ps from 1,900 to 700 K, at no pressure. r²SCAN relaxed the cells to zero pressure, though a cube keeps a shear stress of about 1 GPa, and aged them: it put a vacancy (neutral, and +2) or a proton at each O, or a hydride beside each metal atom, relaxed, undid that and relaxed again, and kept any form that was over 0.04 eV lower with no O–O or metal–metal bond. A wider search can still find lower ones. A sputtered or ALD film isn't made so, and its structure may differ.", "known_errors": "Against PySCF's r²SCAN with all electrons in 11 small molecules, the gradients at In, Ga and Zn were on average 10 to 12% too small with the usual potentials, and 2 to 4% with semicore ones, which free the next s and p shells. With either they were about 4% too small at O, and 3% too large at H. In four cells of amorphous InGaZnO₄, semicore potentials raised In's by 10%, Ga's by 9% and Zn's by 4%. No value here is corrected for that. In five defects' cells with the usual potentials, a cutoff of 600 eV or four k-points moved an element's in r²SCAN by under 1% on average. No larger cell was tried, and no second code has repeated a film.", "lab_check": "Against seven measured couplings of Zn, Ga and O in crystalline oxides and hydroxides, r²SCAN's median miss was 20%, which misses our bar of 15%, LAK's 20% and HSE06's 18%. r²SCAN's were 20 to 26% too small at three Ga, 43% at the one Zn, and up to 17% too large at three O. With semicore potentials, which we tried afterwards, its median miss was 18%. We found none at In or H, or in a film.", "series": "Quadrupole couplings: pairs of H in oxygen vacancies in amorphous InGaZnO₄", "cell": {"name": "cell 3, site 110", "atoms_with_no_defect": "In24 Ga24 Zn24 O96", "side_Å": 12.92, "film's_density_g/cm³": 5.84}, "charge": "+2", "hydrogen_is": "one H on metal and a hydroxyl", "metals_about_the_vacant_site_in_the_perfect_film": "In2Zn", "atoms_within_4_Å_of_the_defect_or_described_below,_by_their_numbers_in_this_cell,_xyz_in_Å": "the vacant site: 0.28 0.16 -0.16; H 167: 0.00 0.00 0.00; H 168: 2.04 -2.50 -0.97; O 117: 2.97 -2.19 -0.70; O 84: 0.64 -2.96 -1.29; In 4: -0.56 -1.27 -1.22; In 6: -0.72 -0.24 1.82; Ga 43: 3.71 -2.99 0.84; O 166: -0.10 2.09 -1.76; In 12: 4.42 -2.78 -2.07; O 142: -1.23 -2.23 0.73; Zn 62: 1.70 2.17 -1.19; In 18: 0.26 -3.74 0.69; O 98: 2.00 -3.26 1.73; Ga 24: 0.52 -4.62 -2.23; O 133: 2.30 -5.15 -2.42; O 136: 3.15 -2.62 -3.85; O 103: 1.54 2.91 0.50; O 77: 0.20 -0.63 -3.17; O 105: 0.08 1.57 2.72; O 157: -2.68 0.27 1.78; O 87: 2.59 0.23 2.12; O 120: -1.62 2.79 0.79; Zn 52: 1.76 -1.36 -4.08; Ga 47: 0.04 3.04 1.59; O 129: 5.47 -2.72 -0.27; O 152: 0.21 -5.47 -0.50; Ga 37: -1.47 3.14 -1.00; O 148: 0.01 -1.37 3.36; O 154: -2.22 -1.69 -2.36; In 10: -0.54 1.44 -3.63; O 164: 4.50 -4.66 0.98; O 127: 3.11 1.63 -2.30; O 110: -0.28 -3.80 -3.87; O 130: 4.24 -1.97 2.31", "about_this_form": ["This form is a minimum in r²SCAN, but not in HSE06. Relaxing it in HSE06 in our DFT code led to another structure, with a move of 0.5 Å. All values here, HSE06's included, are at r²SCAN's structure."], "nuclei": [{"nucleus": "²H of atom 167", "is": "an H on metal", "neighbours_(and_how_many_O_each_metal_has)": "In at 1.85 Å (4 O), In at 1.97 Å (4 O); nearest O at 2.65 and 2.74 Å", "C_Q_MHz": {"r²SCAN": 0.045, "LAK": 0.048, "HSE06": 0.047}, "η": {"r²SCAN": 0.61, "LAK": 0.61, "HSE06": 0.6}}, {"nucleus": "²H of atom 168", "is": "a hydroxyl's H", "neighbours_(and_how_many_O_each_metal_has)": "nearest O at 1.013 and 1.51 Å; its O has Ga at 1.89 Å (5 O), In at 2.09 Å (5 O)", "C_Q_MHz": {"r²SCAN": 0.16, "LAK": 0.156, "HSE06": 0.159}, "η": {"r²SCAN": 0.07, "LAK": 0.07, "HSE06": 0.07}}, {"nucleus": "¹⁷O of atom 117", "is": "a hydroxyl's O", "neighbours_(and_how_many_O_each_metal_has)": "Ga at 1.89 Å (5 O), In at 2.09 Å (5 O); H at 1.013 Å", "from_the_defect_Å": 1.01, "in_the_perfect_film": "Ga at 1.83 Å (5 O), In at 2.08 Å (6 O), In at 2.25 Å (6 O)", "moved_from_there_Å": 0.75, "in_the_perfect_film_in_r²SCAN": {"C_Q_MHz": 3.33, "η": 0.66}, "C_Q_MHz": {"r²SCAN": 3.77, "LAK": -3.67, "HSE06": 3.91}, "η": {"r²SCAN": 0.91, "LAK": 0.92, "HSE06": 0.88}}, {"nucleus": "¹¹⁵In of atom 4", "is": "the nearest metal to an H on metal", "neighbours": "O at 2.06, 2.08, 2.19 and 2.27 Å; H at 1.85 Å; nearest metal In at 3.13 Å", "from_the_defect_Å": 1.85, "in_the_perfect_film": "O at 2.03, 2.05, 2.08, 2.20 and 2.24 Å; nearest metal In at 3.07 Å", "moved_from_there_Å": 0.08, "in_the_perfect_film_in_r²SCAN": {"C_Q_MHz": -280, "η": 0.61}, "C_Q_MHz": {"r²SCAN": -164, "LAK": -163, "HSE06": -173}, "η": {"r²SCAN": 0.47, "LAK": 0.47, "HSE06": 0.47}}], "other_atoms_within_4_Å": {"columns": "the atom (and its neighbours), its distance from the defect in Å, C_Q in MHz in the perfect film in r²SCAN, the same here in r²SCAN, LAK and HSE06, and η here in r²SCAN", "rows": ["O 84 (In2Ga) 1.51 5.41 -3.01 -2.85 -3.15 0.66", "In 6 (4 O and 1 H, was 5 O) 1.97 156 -223 -220 -238 0.16", "Ga 43 (5 O) 2.51 -21.3 8.8 8.8 9.0 0.63", "O 166 (InGaZn, was In2GaZn) 2.54 -2.24 3.93 3.59 4.09 0.26", "In 12 (5 O, was 6 O) 2.64 401 324 318 342 0.64", "O 142 (In3Ga) 2.65 2.66 1.97 1.88 2.12 0.55", "Zn 62 (3 O, was 4 O) 2.67 13.2 50.9 51.9 51.9 0.34", "In 18 (5 O, was 6 O) 2.73 -208 119 117 125 0.72", "O 98 (In2GaZn) 2.81 -1.43 3.11 2.85 3.35 0.40", "Ga 24 (5 O) 2.91 17.8 7.7 7.6 7.7 0.33", "O 133 (Ga2Zn, was InGa2Zn) 3.03 3.11 4.69 4.35 4.92 0.86", "O 136 (InZn3) 3.09 1.42 -0.98 -0.86 -1.02 0.43", "O 103 (InGaZn) 3.09 5.06 5.10 4.71 5.30 0.52", "O 77 (In3Zn) 3.11 -1.61 -1.45 -1.36 -1.43 0.16", "O 105 (In2GaZn) 3.14 -2.04 -2.57 -2.49 -2.65 0.74", "O 157 (In2Ga) 3.23 3.69 3.74 3.48 3.92 0.54", "O 87 (In2Ga) 3.25 4.42 4.38 4.15 4.43 0.34", "O 120 (InGa2) 3.32 5.84 5.80 5.39 6.03 0.21", "Zn 52 (4 O) 3.32 -24.5 -25.6 -25.8 -26.9 0.82", "Ga 47 (4 O) 3.38 11.0 13.6 13.5 13.9 0.97", "O 129 (InGa2) 3.51 -4.12 -3.19 -2.91 -3.39 0.88", "O 152 (InGaZn2, was InGa2Zn) 3.52 1.93 -2.68 -2.58 -2.74 0.79", "Ga 37 (4 O) 3.55 21.0 -16.6 -16.7 -17.4 0.95", "O 148 (In2Zn) 3.62 5.02 5.57 5.15 5.86 0.28", "O 154 (In2Ga) 3.65 6.27 6.42 5.99 6.66 0.32", "In 10 (5 O) 3.79 233 214 214 226 0.59", "O 164 (Ga3) 3.82 5.02 4.98 4.58 5.20 0.28", "O 127 (GaZn2) 3.84 5.16 4.63 4.30 4.76 0.14", "O 110 (InGa2) 3.93 3.03 4.15 3.86 4.37 0.53", "O 130 (In2Ga2) 3.99 -1.78 -1.66 -1.53 -1.77 0.54"]}, "run_times": ["r²SCAN ground state, with core levels and field gradients, in VASP, 2 runs (168 to 169 atoms): 440 to 673 s each on 16 vCPUs (AMD EPYC).", "LAK ground state, with core levels and field gradients, in VASP (169 atoms): 1,095 s on 16 vCPUs (Intel Xeon).", "HSE06 ground state, with core levels and field gradients, in VASP (169 atoms): 3,136 s on 16 vCPUs (Intel Xeon)."]}